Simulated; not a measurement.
{"formula": "TiVPd", "space_group": "P4/nmm", "property": "magnetic ordering temperature, exchange couplings and magnons", "method": {"name": "r²SCAN linear response, with a classical Monte Carlo", "program": "The DFT code and UppASD 6.0.2"}, "notes": ["The spins are turned slightly, with all the electrons free to relax, and the energy is mapped on E = −Σ J e·e over pairs of unit vectors, so a positive J favours parallel spins.", "The model leaves out anisotropy, which can hold a collinear order against a small gain.", "The Curie–Weiss temperature is much rougher than an ordering temperature, and can have the wrong sign where couplings compete.", "A coupling's neighbours are the number of such pairs that an atom of its first site has, on average."], "caution": "Some of these results are doubtful; see the notes after them.", "values": {"neel_temperature_K": null, "mean_field_temperature_K": null, "curie_weiss_temperature_K": -339, "model_keeps_the_order": false, "magnon_bandwidth_meV": null, "mean_spins_with_what_they_induce_μB": {"V": 0.79}, "chief_couplings": [{"pair": "V–V", "distance_Å": 2.55, "neighbours": 2, "spins": "parallel", "J_meV": -21.6}, {"pair": "V–V", "distance_Å": 2.55, "neighbours": 2, "spins": "opposed", "J_meV": -5.5}, {"pair": "V–V", "distance_Å": 3.18, "neighbours": 4, "spins": "opposed", "J_meV": -11.1}, {"pair": "V–V", "distance_Å": 4.5, "neighbours": 2, "spins": "parallel", "J_meV": 6.0}, {"pair": "V–V", "distance_Å": 4.5, "neighbours": 2, "spins": "parallel", "J_meV": 3.4}, {"pair": "V–V", "distance_Å": 5.17, "neighbours": 4, "spins": "parallel", "J_meV": -2.8}, {"pair": "V–V", "distance_Å": 5.17, "neighbours": 4, "spins": "opposed", "J_meV": 1.5}, {"pair": "V–V", "distance_Å": 6.85, "neighbours": 2, "spins": "parallel", "J_meV": 1.1}, {"pair": "V–V", "distance_Å": 6.85, "neighbours": 2, "spins": "opposed", "J_meV": 0.5}, {"pair": "V–V", "distance_Å": 7.11, "neighbours": 4, "spins": "opposed", "J_meV": -3.1}, {"pair": "V–V", "distance_Å": 7.11, "neighbours": 4, "spins": "opposed", "J_meV": -0.3}, {"pair": "V–V", "distance_Å": 8.01, "neighbours": 2, "spins": "parallel", "J_meV": 0.23}, {"pair": "V–V", "distance_Å": 8.01, "neighbours": 2, "spins": "opposed", "J_meV": 0.17}, {"pair": "V–V", "distance_Å": 8.2, "neighbours": 4, "spins": "opposed", "J_meV": 2.2}, {"pair": "V–V", "distance_Å": 8.2, "neighbours": 4, "spins": "parallel", "J_meV": 0.3}]}, "structure": {"origin_choice": 2, "cell": {"a": 3.18, "c": 8.889}, "sites": [["Ti", "2c", 0.25, 0.25, 0.247], ["V", "2c", 0.25, 0.25, 0.5677], ["Pd", "2c", 0.25, 0.25, 0.9003]], "relaxed_in": "r²SCAN", "starting_structure": "a calculated one from the Alexandria database"}, "ground_state": {"method": "r²SCAN", "program": "dft", "energy_above_hull_meV_per_atom": 12, "magnetic_order": "antiferromagnetic"}, "notes_on_the_results": {"notes": ["The state that began with all its spins parallel has lost its moments, and lies 14 meV per spin above this order in r²SCAN, which is far less than parallel spins do in the model. So its spins don't follow the model, and none of these values can be relied on.", "In this calculation it is a metal. The moment on Ti (0.12 μB) counts as induced, and not as a spin. Induced moments are by Hirshfeld's partitioning.", "All of one atom's couplings add up to: V +20.0 meV. In such a sum each counts as positive where it favours this order. The model fades them out between 12 and 24 Å, and each sum is of the faded ones, though the chief couplings are given whole. Pairs that the crystal's symmetry relates have different couplings in this order, which no Heisenberg model on a rigid lattice would give. The couplings are therefore averaged, and then add up to: V +81.8 meV. In the model, parallel spins lie 85 meV per spin above this order, with the structure held.", "Cooled in UppASD, the model ends in a spiral or canted state, 0.63 meV per spin below this order. That gain is 1.5% of the cooled state's energy. In that state the V–V pairs at 2.55 Å that are opposed in this order have a mean cosine of +0.89, and the V–V pairs at 2.55 Å that are parallel in this order have a mean cosine of −0.89. That is for the averaged couplings. With those that were calculated, a small turn lowers this order's energy markedly, so a canted state or another order may lie lower.", "In a classical Monte Carlo (UppASD) the cooled state orders at 218 K, against 321 K in mean field. Since that state isn't the collinear order that was calculated, neither of its temperatures is given as a value. Couplings from small turns may not hold so far from the calculated order, so they suggest only that turning some spins would lower it. In one direction its order has next to no stiffness, since its layers or chains are hardly coupled or since couplings cancel, and a lone layer or chain of such spins never quite orders. So the Monte Carlo's figure is only an estimate: the temperature at which the order spreads across the finite sample that was simulated, or across one of its layers. Whether and where the real crystal orders would depend on its anisotropy and on quantum fluctuations, which are left out.", "The response is on a k-mesh of 486 points, with a smearing of 0.1 eV.", "A metal's distant couplings converge slowly. In our test on 142 metals of up to 16 atoms, by the force theorem, a k-mesh 1.5 times as fine, with the couplings faded out by 36 Å, changed the mean-field temperature by a median 1%. It changed those stiffnesses and magnon speeds that we would give as values by a median 3%, and one in ten by over 14%, and it reversed the order's stability against small turns in 9 of the metals.", "The remaining notes are on the crystal's structure and ground state.", "Only some starts reach its moments, and DFT often gives such a metal moments that the real one lacks, so this one's may not be real."]}, "run_times": {"this_property": ["r²SCAN single point (12 atoms, 72 k-points, spin-polarised, light settings): 11 s on 4 vCPUs (AMD EPYC).", "r²SCAN single point with exchange couplings (12 atoms, 486 k-points, spin-polarised): 13 min on 16 vCPUs (Intel Xeon).", "UppASD, classical Heisenberg Monte Carlo temperature scan with the model's ground state (4 spins and 2,568 couplings per cell, supercells of some thousands of spins): 17 min on 4 vCPUs (AMD EPYC).", "Together these used 4.7 vCPU-hours."]}}